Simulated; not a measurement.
{"formula": "CuSi3P4", "space_group": "Fmm2", "property": "optical response and colour of a metal", "method": {"name": "r²SCAN", "program": "dft", "known_error": "In our tests on 21 metals, its reflectance near 633 nm missed the measured one by 4 percentage points in the median, but by 19 to 28 in copper, TiN and AuAl₂, and in an earlier test by 38 in VN."}, "notes": ["The spectrum is that of independent particles, without local fields or spin–orbit coupling. The free electrons' damping isn't calculated, but taken as 0.1 eV. The transitions between bands are smeared by 0.1 eV, and their lifetimes, which would smooth peaks and dips, are left out.", "A reflectance is a flat surface's at normal incidence, and the colour is that of its mirror reflection in daylight. They and ε are means over polarisations. The film is free-standing and has that mean ε, and the sunlight is AM1.5G. The sphere is far smaller than the wavelength, and a value for a range is a mean over photon energy. The dip is the lowest clear local minimum from 390 to 750 nm, and its place is only rough.", "The lowest plasmon is taken as the first energy at which ε₁ rises through zero with an ε₂ under 2, or under 5 if that zero is sharp. The strongest peak of energy loss can lie far higher."], "structure": {"cell": {"a": 7.324, "b": 7.84, "c": 9.976}, "sites": [["Cu", "4a", 0, 0, 0], ["Si", "4a", 0, 0, 0.4952], ["Si", "8b", 0.25, 0.25, 0.2526], ["P", "8c", 0, 0.249, 0.6147], ["P", "8d", 0.2479, 0, 0.867]], "relaxed_in": "r²SCAN", "starting_structure": "a calculated one from the Alexandria database"}, "values": {"unscreened_plasma_energy_of_free_electrons_eV": 3.78, "least_unscreened_plasma_energy_over_polarisations_eV": 1.68, "polarisation_of_plasmon_and_onset": "along b", "lowest_plasmon_eV": 1.72, "interband_onset_eV": null, "width_of_clear_window_above_plasmon_eV": 0.0, "reflectance_percent": {"450 nm": 38, "550 nm": 34, "633 nm": 29, "650 nm": 27}, "permittivity_at_633_nm": {"ε1": 11, "ε2": 2.8}, "dip_in_reflectance": {"wavelength_nm": 690, "reflectance_percent": 26}, "interband_ε2": {"0.5 eV": 11, "0.75 eV": 7.0, "1 eV": 4.4, "1.25 eV": 3.1, "1.5 eV": 2.8, "2 eV": 2.8, "3 eV": 11, "5 eV": 11}, "colour_CIELAB": {"L*": 64, "a*": -2, "b*": -6, "C*": 7}, "sunlight_absorbed_by_an_opaque_piece_percent": 60, "daylight_through_a_10_nm_film_percent": 51, "width_of_hyperbolic_range_eV": 0.92, "absorption_of_a_small_sphere_in_water_um2_per_um3": {"400 to 700 nm": 5.5, "700 to 1350 nm": 7.7}, "mean_interband_ε2_from_800_to_2500_nm": 5.3}, "ground_state": {"method": "r²SCAN", "program": "dft", "energy_above_hull_meV_per_atom": 73, "magnetic_order": "none"}, "notes_on_the_results": {"notes": ["The free electrons' plasma energy is 3.78 eV (1.8 along a, 6.1 along b and 1.7 along c). The plasmon is given for light polarised along b, where the crystal conducts best. With the transitions between bands, the lowest plasmon lies at 1.72 eV, where that polarisation's ε₁ rises through zero and ε₂, with the free electrons' part, is 2.5. With such a loss a zero counts only if its width is under a fifth of its energy, and this one's width is 0.22 eV, which depends on the assumed damping. By axis, the lowest plasmons are: none under 8 eV (a zero at 0.56 eV is too damped) along a, 1.72 eV along b and none under 8 eV (a zero at 0.50 eV is too damped) along c.", "Up to 8 eV, the mean ε₂ of the transitions between bands has local peaks of 18 at 3.5 eV and 15 at 5.4 eV. For light polarised along b, the ε₂ of the transitions between bands is already over 1 at 0.3 eV, the lowest energy that is looked at, so no onset is given. It is over 1 at the plasmon, so no clear window, in which it would stay under 1, opens there.", "At 633 nm, by axis, ε is 14 + 2.2i along a, 4.5 + 3.4i along b and 14 + 2.7i along c. Depending on the polarisation, it reflects 33% along a, 19% along b and 33% along c, a contrast of 14 points.", "Between 0.5 and 5 eV, a small sphere of it in water absorbs with its most prominent peak at 1.59 eV, where its cross-section for each volume is 25 μm² per μm³ and ε is −3.3 + 2.5i for the polarisation that absorbs most. By 5 eV that cross-section has risen further, to 34. The sphere's plasmon needs ε₁ near −3.5 and a small ε₂.", "From 0.70 eV to 1.62 eV the crystal is hyperbolic: ε₁ is negative for one polarisation and positive for another, and in both larger in size than ε₂. The loss matters least at 1.08 eV, where ε is 9.9 + 3.2i along a, −25 + 6.7i along b and 7.7 + 4.2i along c. Its lower end is set by the positive ε₁, and just beyond it ε is 3.9 + 4.1i along a. Its upper end is set by the negative ε₁, and just beyond it ε is −2.2 + 2.4i along b."]}, "run_times": {"this_property": ["r²SCAN single point with independent-particle optics (8 atoms, 432 k-points, 70 bands, k·p interpolation between the k-points): 48 s on 4 vCPUs (AMD EPYC)."]}}